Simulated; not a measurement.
{"material": "amorphous Nb₀.₇Zr₀.₃O₂.₃₅ on InGaAs₂", "family": "amorphous insulators on silicon, germanium and other cubic channels", "design": {"channel": "InGaAs2", "host": "Nb", "guest": "Zr", "share": 0.3, "nitrogen": 0}, "what": "one periodic stack of amorphous Nb₀.₇Zr₀.₃O₂.₃₅ and InGaAs₂(001), with two interfaces", "formula": "Ga24In24Nb28Zr12As40O106", "method": "A stack is periodic, with two abrupt interfaces on InGaAs₂(001), and has no native oxide, interlayer, hydrogen or fixed charge. Both of the channel's faces end in Ga and In. The insulator has just enough extra anions to take the electrons of the faces' cut bonds. The channel is an unstrained, ordered cell of eight atoms, and not a random alloy. The insulator was melted and quenched between the faces by the learned potential PET-MAD, with every mass set to 25 u, under restraints that keep the channel whole, its back bonds free of anions, the anions apart and the film unpolarised. Then r²SCAN relaxed it for up to about eight steps at one k-point, with the channel's inner planes held, and lined up the two sides by the potentials at their atoms. The insulator's edges are medians over 6 cells of the glass alone, which PET-MAD quenched and r²SCAN relaxed. They are from PBE0 with 1/ε∞ of exact exchange, in one snapshot of PET-MAD's zero-point and 300 K vibrations. The channel's edges are HSE06's at r²SCAN's lattice, with the valence edge raised as spin–orbit coupling raises r²SCAN's. The code is our DFT code, but for the channel's lattice and spin–orbit shift and the glass's ε∞, which are VASP's.", "check_against_measurements": {"summary": "This method failed its check, against internal photoemission from one group on 12 channels and photoemission from seven groups on silicon. Between channels, a change in the insulator's conduction edge over the channel's valence edge was 0.68 eV off (root mean square), where 0.5 was allowed and predicting no change gives 0.70. A change of insulator was 0.69 eV off for electrons, against 0.64, and 0.87 for holes, against 0.92. Without silica, both were about twice as far off as predicting no change. Against internal photoemission, the conduction edges of insulators other than silica lay 0.5 eV too low on silicon, on average, and 0.5 eV too high on germanium. Barriers for holes were 0.7 eV too high on average, and Al₂O₃'s and HfO₂'s on silicon 0.9 to 2.3 eV too high. Nine of the alloy channels weren't compared, SiGe among them. The channel's gap, which the barrier for electrons subtracts, is unchecked, as are the density, the permittivity and the bonds.", "properties": {}}, "caveats": ["The potential feels no long-range field, and it sets where the ions near the interface end up, and so the interface's dipole. Melting eight pairs again in r²SCAN moved their mean barriers by up to 0.7 eV, and the standard errors leave that out.", "A stack has a gap if r²SCAN gives it over 0.3 eV at its one k-point. The others are averaged in, and the mean is unsound if they are the majority.", "By our own rule, a cell is partly crystallised if its cations' strongest Bragg peak is over half a perfect crystal's. Glassy ones have 0.15 to 0.4 of it, and some lie between.", "The hybrid's gaps of these glasses can miss those of real films by about 2 eV either way. Silica's is 9.9 eV against a measured 8.9 (Afanas'ev and Stesmans, 2000)."], "this_stack": {"electron_barrier_ev": 1.38, "hole_barrier_ev": 3.415, "r2scan_gap_at_one_k_point_ev": 1.262}, "mean_of_all_stacks": {"electron_barrier_ev": 1.512, "hole_barrier_ev": 3.283, "percent_with_a_gap": 100.0}, "partly_crystallised": false, "strongest_bragg_peak_of_the_cations": 0.308, "mean_atom_of_the_channel_faces": {"bonds_to_insulator_anions": 2.375, "bonds_to_insulator_cations": 0.0, "bonds_along_the_face": 0.0, "share_with_under_four_bonds": 0.0}, "largest_force_left_ev_angstrom": 0.114, "quench_ps": 13.8, "structure_from_learned_potential": {"lattice_angstrom": [[11.782, 0.0, 0.0], [0.0, 11.782, 0.0], [0.0, 0.0, 38.911]], "sites_fractional": [["Ga", 0.0324, 0.03, 0.3808], ["In", 0.2641, 0.2605, 0.3644], ["Ga", 0.9724, 0.4719, 0.3685], ["In", 0.2889, 0.7832, 0.3883], ["Ga", 0.4972, 0.9993, 0.3832], ["In", 0.7614, 0.2587, 0.3861], ["Ga", 0.472, 0.4814, 0.372], ["In", 0.7798, 0.7387, 0.3899], ["As", 0.1116, 0.3752, 0.3335], ["As", 0.3947, 0.1152, 0.3373], ["As", 0.1245, 0.8745, 0.3461], ["As", 0.3833, 0.641, 0.3411], ["As", 0.6173, 0.3661, 0.3411], ["As", 0.8877, 0.13, 0.3435], ["As", 0.6268, 0.868, 0.3482], ["As", 0.8757, 0.6251, 0.3387], ["Ga", 0.9947, 0.2441, 0.301], ["In", 0.2466, 0.9952, 0.303], ["Ga", 0.003, 0.7541, 0.3043], ["In", 0.256, 0.5116, 0.3021], ["Ga", 0.502, 0.2489, 0.3016], ["In", 0.749, 0.9956, 0.3062], ["Ga", 0.5091, 0.7573, 0.305], ["In", 0.7426, 0.4963, 0.302], ["As", 0.1151, 0.125, 0.2649], ["As", 0.385, 0.375, 0.2649], ["As", 0.1151, 0.625, 0.2649], ["As", 0.385, 0.875, 0.2649], ["As", 0.6151, 0.125, 0.2649], ["As", 0.885, 0.375, 0.2649], ["As", 0.6151, 0.625, 0.2649], ["As", 0.885, 0.875, 0.2649], ["Ga", 0.0, 0.0, 0.2271], ["In", 0.25, 0.25, 0.2271], ["Ga", 0.0, 0.5, 0.2271], ["In", 0.25, 0.75, 0.2271], ["Ga", 0.5, 0.0, 0.2271], ["In", 0.75, 0.25, 0.2271], ["Ga", 0.5, 0.5, 0.2271], ["In", 0.75, 0.75, 0.2271], ["As", 0.1151, 0.375, 0.1892], ["As", 0.385, 0.125, 0.1892], ["As", 0.1151, 0.875, 0.1892], ["As", 0.385, 0.625, 0.1892], ["As", 0.6151, 0.375, 0.1892], ["As", 0.885, 0.125, 0.1892], ["As", 0.6151, 0.875, 0.1892], ["As", 0.885, 0.625, 0.1892], ["Ga", 0.0, 0.25, 0.1514], ["In", 0.25, 0.0, 0.1514], ["Ga", 0.0, 0.75, 0.1514], ["In", 0.25, 0.5, 0.1514], ["Ga", 0.5, 0.25, 0.1514], ["In", 0.75, 0.0, 0.1514], ["Ga", 0.5, 0.75, 0.1514], ["In", 0.75, 0.5, 0.1514], ["As", 0.1151, 0.125, 0.1135], ["As", 0.385, 0.375, 0.1135], ["As", 0.1151, 0.625, 0.1135], ["As", 0.385, 0.875, 0.1135], ["As", 0.6151, 0.125, 0.1135], ["As", 0.885, 0.375, 0.1135], ["As", 0.6151, 0.625, 0.1135], ["As", 0.885, 0.875, 0.1135], ["Ga", 0.0018, 0.0073, 0.0732], ["In", 0.2477, 0.2499, 0.0732], ["Ga", 0.9963, 0.5027, 0.0759], ["In", 0.2482, 0.7544, 0.0761], ["Ga", 0.4941, 0.0071, 0.0762], ["In", 0.759, 0.2433, 0.0741], ["Ga", 0.4971, 0.5052, 0.076], ["In", 0.7489, 0.7513, 0.0762], ["As", 0.1062, 0.3815, 0.0363], ["As", 0.3701, 0.1121, 0.0356], ["As", 0.1232, 0.8846, 0.0364], ["As", 0.3952, 0.6433, 0.0392], ["As", 0.6181, 0.3779, 0.0407], ["As", 0.8983, 0.1344, 0.03], ["As", 0.631, 0.898, 0.0427], ["As", 0.8857, 0.6313, 0.0369], ["Ga", 0.984, 0.2939, 0.9904], ["In", 0.2613, 0.9627, 0.9862], ["Ga", 0.0195, 0.7473, 0.0018], ["In", 0.2412, 0.5266, 0.0082], ["Ga", 0.5167, 0.2295, 0.0096], ["In", 0.752, 0.0121, 0.9956], ["Ga", 0.5082, 0.7907, 0.0062], ["In", 0.7615, 0.4878, 0.0026], ["O", 0.2227, 0.084, 0.7899], ["Nb", 0.2761, 0.9185, 0.5553], ["Nb", 0.6208, 0.6248, 0.9424], ["O", 0.4902, 0.2548, 0.9608], ["Nb", 0.071, 0.6811, 0.4373], ["Nb", 0.398, 0.824, 0.9216], ["Nb", 0.3822, 0.6343, 0.5878], ["O", 0.4504, 0.181, 0.8988], ["O", 0.6469, 0.217, 0.769], ["O", 0.9023, 0.3693, 0.4], ["O", 0.0371, 0.3078, 0.9445], ["O", 0.1794, 0.2534, 0.8867], ["O", 0.7719, 0.881, 0.4231], ["O", 0.4622, 0.3444, 0.5351], ["O", 0.7242, 0.0227, 0.4836], ["O", 0.1809, 0.3717, 0.438], ["Nb", 0.9898, 0.1594, 0.5031], ["O", 0.0233, 0.0308, 0.7594], ["Zr", 0.1157, 0.525, 0.8491], ["O", 0.4042, 0.9998, 0.5505], ["O", 0.1857, 0.5726, 0.8913], ["Zr", 0.5301, 0.0801, 0.9428], ["Nb", 0.3784, 0.5059, 0.798], ["Zr", 0.104, 0.9176, 0.4689], ["O", 0.5511, 0.1198, 0.4095], ["O", 0.7619, 0.5449, 0.9493], ["Nb", 0.8335, 0.9998, 0.4456], ["Nb", 0.7711, 0.1622, 0.7989], ["Nb", 0.3033, 0.1575, 0.9061], ["O", 0.6488, 0.9482, 0.9549], ["O", 0.1038, 0.995, 0.9581], ["O", 0.8579, 0.3718, 0.9749], ["O", 0.0583, 0.1887, 0.8262], ["O", 0.8035, 0.7328, 0.833], ["O", 0.3968, 0.4283, 0.9027], ["O", 0.9593, 0.731, 0.4102], ["Nb", 0.1952, 0.1816, 0.5733], ["O", 0.3206, 0.5001, 0.6117], ["O", 0.3923, 0.9103, 0.403], ["O", 0.1409, 0.6582, 0.9872], ["O", 0.0174, 0.2728, 0.468], ["O", 0.2717, 0.2007, 0.5332], ["Nb", 0.5049, 0.449, 0.8707], ["O", 0.4995, 0.4244, 0.7772], ["O", 0.4344, 0.5856, 0.5459], ["O", 0.1921, 0.023, 0.5838], ["O", 0.1425, 0.1, 0.4764], ["O", 0.2809, 0.284, 0.9411], ["O", 0.804, 0.1322, 0.4244], ["Zr", 0.1604, 0.3975, 0.9213], ["O", 0.3529, 0.2215, 0.5951], ["O", 0.8435, 0.2001, 0.514], ["O", 0.6652, 0.5065, 0.8326], ["O", 0.2964, 0.7761, 0.5767], ["Zr", 0.0072, 0.216, 0.8727], ["Nb", 0.7205, 0.9099, 0.9114], ["O", 0.609, 0.1186, 0.9897], ["O", 0.0442, 0.5465, 0.4702], ["O", 0.4039, 0.2466, 0.7513], ["O", 0.2283, 0.6187, 0.4182], ["O", 0.0347, 0.5277, 0.4088], ["O", 0.4666, 0.6942, 0.933], ["O", 0.6468, 0.2295, 0.8314], ["Zr", 0.8089, 0.8982, 0.837], ["Nb", 0.0883, 0.8262, 0.8457], ["Nb", 0.7185, 0.6183, 0.8582], ["O", 0.2844, 0.0567, 0.8658], ["Zr", 0.1301, 0.6791, 0.9352], ["O", 0.0316, 0.4034, 0.8764], ["O", 0.2977, 0.3301, 0.6796], ["O", 0.8343, 0.5475, 0.8841], ["O", 0.029, 0.5306, 0.9356], ["Nb", 0.6919, 0.4758, 0.4468], ["O", 0.3356, 0.1829, 0.439], ["O", 0.6067, 0.5253, 0.4839], ["O", 0.1524, 0.2965, 0.6061], ["O", 0.5947, 0.5744, 0.892], ["O", 0.1742, 0.8211, 0.4324], ["O", 0.5065, 0.1423, 0.4933], ["O", 0.429, 0.8984, 0.8115], ["O", 0.6768, 0.9446, 0.866], ["O", 0.9013, 0.2176, 0.7786], ["O", 0.3659, 0.7807, 0.8739], ["O", 0.1503, 0.2551, 0.7438], ["O", 0.3243, 0.5483, 0.4796], ["O", 0.4287, 0.3745, 0.4604], ["O", 0.3764, 0.3924, 0.0031], ["O", 0.9495, 0.0098, 0.4891], ["Nb", 0.5157, 0.2653, 0.793], ["O", 0.4971, 0.6762, 0.6112], ["Nb", 0.0681, 0.1549, 0.7773], ["O", 0.6964, 0.7529, 0.9132], ["O", 0.9939, 0.9847, 0.4261], ["O", 0.0525, 0.1765, 0.5465], ["Nb", 0.6815, 0.158, 0.5061], ["O", 0.8675, 0.8926, 0.8889], ["O", 0.6208, 0.1575, 0.5502], ["O", 0.4624, 0.5506, 0.4164], ["O", 0.3865, 0.6615, 0.789], ["O", 0.2601, 0.4986, 0.9535], ["O", 0.6735, 0.1155, 0.9106], ["O", 0.0636, 0.6753, 0.8317], ["Nb", 0.3233, 0.0228, 0.8202], ["O", 0.4275, 0.5702, 0.8435], ["Zr", 0.5136, 0.2302, 0.4463], ["O", 0.5032, 0.9383, 0.9105], ["O", 0.2033, 0.9049, 0.5137], ["Zr", 0.8896, 0.4452, 0.9242], ["O", 0.6251, 0.3491, 0.889], ["O", 0.2176, 0.878, 0.8261], ["O", 0.856, 0.9719, 0.9478], ["O", 0.2493, 0.8074, 0.9397], ["Zr", 0.449, 0.1814, 0.5425], ["O", 0.337, 0.0544, 0.9427], ["O", 0.9794, 0.9188, 0.8282], ["O", 0.6176, 0.7021, 0.9836], ["Nb", 0.9908, 0.425, 0.4455], ["O", 0.766, 0.0081, 0.7967], ["O", 0.7192, 0.5974, 0.4191], ["O", 0.1365, 0.1525, 0.3991], ["O", 0.8381, 0.1599, 0.8472], ["O", 0.085, 0.8214, 0.8946], ["O", 0.9993, 0.7812, 0.9542], ["O", 0.4381, 0.1354, 0.8102], ["Nb", 0.3256, 0.4957, 0.4343], ["Nb", 0.438, 0.7504, 0.8312], ["Nb", 0.9996, 0.9421, 0.9277], ["Zr", 0.2956, 0.3452, 0.6279], ["O", 0.0193, 0.0681, 0.8971], ["O", 0.5345, 0.4941, 0.9565], ["O", 0.0249, 0.7735, 0.4761], ["O", 0.8404, 0.4415, 0.4628], ["O", 0.6585, 0.281, 0.4776], ["O", 0.8509, 0.2908, 0.8981], ["O", 0.2954, 0.4596, 0.7509], ["O", 0.2324, 0.4682, 0.8174], ["O", 0.3527, 0.3893, 0.3899], ["O", 0.4504, 0.3552, 0.8334], ["O", 0.5844, 0.7352, 0.84], ["Nb", 0.1865, 0.2083, 0.4421], ["Nb", 0.2876, 0.3222, 0.73], ["Nb", 0.4057, 0.3933, 0.9573], ["O", 0.4219, 0.8778, 0.9765], ["Zr", 0.4578, 0.477, 0.5049], ["Nb", 0.7156, 0.2252, 0.8787], ["O", 0.6352, 0.3554, 0.4187]]}, "structure_after_r2scan": {"lattice_angstrom": [[11.782, 0.0, 0.0], [0.0, 11.782, 0.0], [0.0, 0.0, 38.911]], "sites_fractional": [["Ga", 0.03, 0.0245, 0.3812], ["In", 0.2605, 0.256, 0.3664], ["Ga", 0.9712, 0.4701, 0.3684], ["In", 0.2856, 0.7764, 0.388], ["Ga", 0.491, 0.994, 0.3833], ["In", 0.7625, 0.2551, 0.386], ["Ga", 0.4706, 0.4793, 0.372], ["In", 0.7746, 0.73, 0.3907], ["As", 0.1113, 0.3719, 0.3344], ["As", 0.3929, 0.1146, 0.3379], ["As", 0.1218, 0.8699, 0.3465], ["As", 0.3832, 0.6382, 0.3408], ["As", 0.6159, 0.3627, 0.3421], ["As", 0.8887, 0.1274, 0.3436], ["As", 0.624, 0.8636, 0.3487], ["As", 0.8738, 0.6231, 0.3389], ["Ga", 0.9946, 0.2431, 0.301], ["In", 0.2447, 0.9935, 0.3036], ["Ga", 0.0016, 0.7521, 0.3042], ["In", 0.254, 0.5089, 0.3025], ["Ga", 0.5004, 0.2477, 0.3018], ["In", 0.7473, 0.9933, 0.3067], ["Ga", 0.508, 0.756, 0.3046], ["In", 0.7405, 0.4937, 0.3023], ["As", 0.1151, 0.125, 0.2649], ["As", 0.385, 0.375, 0.2649], ["As", 0.1151, 0.625, 0.2649], ["As", 0.385, 0.875, 0.2649], ["As", 0.6151, 0.125, 0.2649], ["As", 0.885, 0.375, 0.2649], ["As", 0.6151, 0.625, 0.2649], ["As", 0.885, 0.875, 0.2649], ["Ga", 0.0, 0.0, 0.2271], ["In", 0.25, 0.25, 0.2271], ["Ga", 0.0, 0.5, 0.2271], ["In", 0.25, 0.75, 0.2271], ["Ga", 0.5, 0.0, 0.2271], ["In", 0.75, 0.25, 0.2271], ["Ga", 0.5, 0.5, 0.2271], ["In", 0.75, 0.75, 0.2271], ["As", 0.1151, 0.375, 0.1892], ["As", 0.385, 0.125, 0.1892], ["As", 0.1151, 0.875, 0.1892], ["As", 0.385, 0.625, 0.1892], ["As", 0.6151, 0.375, 0.1892], ["As", 0.885, 0.125, 0.1892], ["As", 0.6151, 0.875, 0.1892], ["As", 0.885, 0.625, 0.1892], ["Ga", 0.0, 0.25, 0.1514], ["In", 0.25, 0.0, 0.1514], ["Ga", 0.0, 0.75, 0.1514], ["In", 0.25, 0.5, 0.1514], ["Ga", 0.5, 0.25, 0.1514], ["In", 0.75, 0.0, 0.1514], ["Ga", 0.5, 0.75, 0.1514], ["In", 0.75, 0.5, 0.1514], ["As", 0.1151, 0.125, 0.1135], ["As", 0.385, 0.375, 0.1135], ["As", 0.1151, 0.625, 0.1135], ["As", 0.385, 0.875, 0.1135], ["As", 0.6151, 0.125, 0.1135], ["As", 0.885, 0.375, 0.1135], ["As", 0.6151, 0.625, 0.1135], ["As", 0.885, 0.875, 0.1135], ["Ga", 0.0013, 0.0042, 0.0737], ["In", 0.2505, 0.2461, 0.073], ["Ga", 0.9976, 0.4998, 0.0758], ["In", 0.2497, 0.7517, 0.0761], ["Ga", 0.4955, 0.0027, 0.0761], ["In", 0.7589, 0.2425, 0.0742], ["Ga", 0.4979, 0.5019, 0.0759], ["In", 0.7511, 0.7482, 0.0764], ["As", 0.1025, 0.3717, 0.0368], ["As", 0.3674, 0.1008, 0.0354], ["As", 0.1184, 0.876, 0.0362], ["As", 0.3909, 0.634, 0.0388], ["As", 0.6133, 0.3696, 0.0398], ["As", 0.8942, 0.1247, 0.0307], ["As", 0.626, 0.8859, 0.0419], ["As", 0.8828, 0.6232, 0.0368], ["Ga", 0.9787, 0.2797, 0.9918], ["In", 0.2559, 0.947, 0.9864], ["Ga", 0.0173, 0.7343, 0.002], ["In", 0.2379, 0.5141, 0.008], ["Ga", 0.5171, 0.2145, 0.0096], ["In", 0.749, 0.9977, 0.9959], ["Ga", 0.5051, 0.7746, 0.0053], ["In", 0.759, 0.4785, 0.0031], ["O", 0.2139, 0.0511, 0.79], ["Nb", 0.2762, 0.8991, 0.5552], ["Nb", 0.6132, 0.6008, 0.9421], ["O", 0.4782, 0.2317, 0.9614], ["Nb", 0.0666, 0.6761, 0.4361], ["Nb", 0.3926, 0.7999, 0.9211], ["Nb", 0.3835, 0.6152, 0.5886], ["O", 0.4415, 0.1589, 0.8985], ["O", 0.6391, 0.1871, 0.7691], ["O", 0.9044, 0.3655, 0.4007], ["O", 0.0291, 0.2904, 0.9454], ["O", 0.1702, 0.2304, 0.8864], ["O", 0.7657, 0.8737, 0.4235], ["O", 0.4516, 0.3303, 0.5345], ["O", 0.7204, 0.0167, 0.4839], ["O", 0.1769, 0.3651, 0.4381], ["Nb", 0.9854, 0.1497, 0.5035], ["O", 0.0139, 0.999, 0.7602], ["Zr", 0.104, 0.4948, 0.8484], ["O", 0.4025, 0.9817, 0.5493], ["O", 0.1757, 0.5453, 0.8898], ["Zr", 0.5206, 0.0577, 0.9439], ["Nb", 0.3671, 0.475, 0.7973], ["Zr", 0.0985, 0.9077, 0.4696], ["O", 0.5446, 0.1109, 0.411], ["O", 0.7555, 0.5253, 0.9487], ["Nb", 0.8283, 0.9933, 0.4451], ["Nb", 0.7641, 0.1342, 0.7985], ["Nb", 0.2949, 0.1349, 0.9057], ["O", 0.6413, 0.9278, 0.9561], ["O", 0.0978, 0.9729, 0.9567], ["O", 0.8531, 0.3581, 0.9763], ["O", 0.0501, 0.162, 0.8253], ["O", 0.7967, 0.7045, 0.8338], ["O", 0.3846, 0.4038, 0.9019], ["O", 0.9563, 0.7288, 0.409], ["Nb", 0.1901, 0.1607, 0.5734], ["O", 0.3224, 0.478, 0.611], ["O", 0.3866, 0.905, 0.4031], ["O", 0.1352, 0.643, 0.9862], ["O", 0.0195, 0.2659, 0.4697], ["O", 0.2665, 0.1802, 0.5335], ["Nb", 0.4947, 0.4226, 0.8706], ["O", 0.4889, 0.3934, 0.777], ["O", 0.4415, 0.571, 0.547], ["O", 0.1937, 0.0033, 0.5844], ["O", 0.1366, 0.0899, 0.4772], ["O", 0.2717, 0.2611, 0.9408], ["O", 0.7968, 0.1251, 0.4239], ["Zr", 0.1524, 0.3751, 0.921], ["O", 0.3532, 0.2011, 0.5947], ["O", 0.8397, 0.1926, 0.5144], ["O", 0.6593, 0.4755, 0.8308], ["O", 0.2992, 0.757, 0.5766], ["Zr", 0.9988, 0.1899, 0.8718], ["Nb", 0.7059, 0.8894, 0.9116], ["O", 0.6091, 0.1053, 0.9886], ["O", 0.042, 0.5416, 0.4696], ["O", 0.3972, 0.2151, 0.7509], ["O", 0.2274, 0.6153, 0.4184], ["O", 0.0339, 0.5256, 0.4087], ["O", 0.4574, 0.6697, 0.9336], ["O", 0.6393, 0.2024, 0.831], ["Zr", 0.7986, 0.8698, 0.8376], ["Nb", 0.0784, 0.7945, 0.8455], ["Nb", 0.7097, 0.5871, 0.8568], ["O", 0.2781, 0.0315, 0.8656], ["Zr", 0.1199, 0.658, 0.9343], ["O", 0.0189, 0.3778, 0.8772], ["O", 0.2966, 0.3008, 0.6793], ["O", 0.8221, 0.5169, 0.8835], ["O", 0.019, 0.5117, 0.9346], ["Nb", 0.6951, 0.4632, 0.4483], ["O", 0.3304, 0.1791, 0.4406], ["O", 0.6075, 0.514, 0.4848], ["O", 0.1522, 0.275, 0.6068], ["O", 0.5856, 0.5498, 0.8907], ["O", 0.1693, 0.8164, 0.4327], ["O", 0.5051, 0.1327, 0.4935], ["O", 0.4189, 0.8691, 0.8099], ["O", 0.6646, 0.9187, 0.8652], ["O", 0.8938, 0.1878, 0.7778], ["O", 0.3664, 0.7542, 0.8731], ["O", 0.1439, 0.22, 0.7425], ["O", 0.3256, 0.542, 0.4803], ["O", 0.4264, 0.3688, 0.4599], ["O", 0.3698, 0.3777, 0.0029], ["O", 0.9423, 0.0022, 0.4893], ["Nb", 0.5078, 0.2346, 0.7934], ["O", 0.4962, 0.6565, 0.613], ["Nb", 0.0605, 0.1245, 0.7766], ["O", 0.6825, 0.7324, 0.9142], ["O", 0.9882, 0.9797, 0.4262], ["O", 0.0479, 0.1591, 0.5475], ["Nb", 0.6778, 0.1498, 0.5068], ["O", 0.8538, 0.8709, 0.8897], ["O", 0.6161, 0.1479, 0.5509], ["O", 0.4588, 0.5487, 0.4165], ["O", 0.3722, 0.6306, 0.7884], ["O", 0.2505, 0.4765, 0.9532], ["O", 0.6625, 0.0888, 0.9102], ["O", 0.0544, 0.6447, 0.8304], ["Nb", 0.3145, 0.9921, 0.8203], ["O", 0.4202, 0.5414, 0.8423], ["Zr", 0.511, 0.2232, 0.4467], ["O", 0.4997, 0.9151, 0.911], ["O", 0.1983, 0.8895, 0.5144], ["Zr", 0.8831, 0.4198, 0.9244], ["O", 0.6166, 0.3231, 0.8884], ["O", 0.2099, 0.8484, 0.8277], ["O", 0.8487, 0.9564, 0.9486], ["O", 0.2433, 0.784, 0.9374], ["Zr", 0.4454, 0.1676, 0.5428], ["O", 0.3299, 0.0341, 0.9427], ["O", 0.9703, 0.8887, 0.8289], ["O", 0.6097, 0.6765, 0.9837], ["Nb", 0.9926, 0.4184, 0.4451], ["O", 0.7599, 0.9802, 0.7969], ["O", 0.7224, 0.5849, 0.4207], ["O", 0.1348, 0.1461, 0.3999], ["O", 0.83, 0.1381, 0.8466], ["O", 0.0715, 0.7921, 0.8943], ["O", 0.991, 0.7629, 0.9543], ["O", 0.4296, 0.1067, 0.8104], ["Nb", 0.3245, 0.4916, 0.4343], ["Nb", 0.4301, 0.721, 0.8297], ["Nb", 0.9888, 0.9201, 0.928], ["Zr", 0.2969, 0.3229, 0.6274], ["O", 0.0118, 0.0422, 0.8956], ["O", 0.5282, 0.4678, 0.9545], ["O", 0.0155, 0.7662, 0.4752], ["O", 0.843, 0.4279, 0.4643], ["O", 0.655, 0.2756, 0.4792], ["O", 0.8412, 0.2617, 0.8992], ["O", 0.2865, 0.4244, 0.7507], ["O", 0.2239, 0.4358, 0.8177], ["O", 0.3525, 0.3859, 0.3902], ["O", 0.4426, 0.3257, 0.8336], ["O", 0.5772, 0.7053, 0.8371], ["Nb", 0.1808, 0.2005, 0.4434], ["Nb", 0.2812, 0.2882, 0.729], ["Nb", 0.3962, 0.3712, 0.9573], ["O", 0.4158, 0.8602, 0.9755], ["Zr", 0.4573, 0.4664, 0.505], ["Nb", 0.7069, 0.1992, 0.8787], ["O", 0.6352, 0.3456, 0.4198]]}, "definitions": "The barrier for holes is the channel's valence edge less the insulator's, and that for electrons is the insulator's conduction edge less the channel's. By our own rule, the glass's valence edge passes over one filled level for every 20 anions, which in oxides usually puts it 0.2 to 0.7 eV under the highest, and with nitrogen can put it further. Its conduction edge passes over up to as many empty levels that are spread over fewer than ten atoms.", "run_times": ["r²SCAN and HSE06 on the channel's crystal in our DFT code (8 atoms): 279 s on 16 vCPUs (AMD EPYC).", "melt, quench and vibrations of the glass with PET-MAD, 6 runs (97 atoms): 950 to 1,126 s each on 4 vCPUs (Intel Xeon).", "r²SCAN relaxation of the glass in our DFT code, 6 runs (97 atoms): 210 to 1,498 s each on 16 vCPUs (AMD EPYC, Intel Xeon).", "levels of the glass in our DFT code, once with HSE06 and twice with dielectric-dependent PBE0, 6 runs (97 atoms): 181 to 534 s each on 16 vCPUs (AMD EPYC, Intel Xeon).", "melt and quench of the insulator on the channel with PET-MAD, 10 runs (234 atoms): 508 to 1,313 s each on 16 vCPUs (AMD EPYC, Intel Xeon).", "r²SCAN relaxation of the stack in our DFT code, 10 runs (234 atoms): 307 to 776 s each on 16 vCPUs (AMD EPYC, Intel Xeon)."]}